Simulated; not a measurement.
{"formula": "C5H9N2O4P", "space_group": "P2_1", "property": "electric field gradients and quadrupole couplings", "method": {"name": "r²SCAN+rVV10", "program": "dft", "known_error": "In our tests on 74 crystals, 83 quadrupole couplings of various elements lay typically 10% from the measured ones, and within 25% four times in five, though small ones can be far off."}, "notes": ["The gradients are for atoms at rest. Vzz is the tensor's principal value of largest size. A coupling is the size of eQVzz/h, for the isotope's tabulated quadrupole moment Q (Stone, IAEA, INDC(NDS)-0833, 2021). A site's number counts its element's sites in the structure's order.", "Our tests had no ²H, and no ¹⁴N in a molecule. Where water or a CH₃, NH₃ or NH₄ group turns, a measured coupling is an average, and can be far smaller.", "The remaining notes are on the crystal's structure and ground state.", "In a crystal of molecules, the gap in r²SCAN+rVV10 was typically 35 to 45% narrower than by G₀W₀ in our tests."], "caution": "Some of these results are doubtful; see the notes after them.", "structure": {"cell": {"a": 8.894, "b": 4.492, "c": 9.942, "beta": 101.01}, "sites": [["C", "2a", 0.1254, 0, 0.3743], ["C", "2a", 0.1636, 0.0733, 0.2468], ["C", "2a", 0.2055, 0.1266, 0.492], ["C", "2a", 0.324, 0.3318, 0.4872], ["C", "2a", 0.3574, 0.3981, 0.3621], ["H", "2a", 0.0029, 0.8186, 0.1274], ["H", "2a", 0.0339, 0.842, 0.3754], ["H", "2a", 0.1334, -0.0033, 0.0399], ["H", "2a", 0.1788, 0.0643, 0.5901], ["H", "2a", 0.2155, 0.8378, 0.8119], ["H", "2a", 0.3032, 0.3422, 0.1527], ["H", "2a", 0.3851, 0.4379, 0.5791], ["H", "2a", 0.4456, 0.5525, 0.346], ["H", "2a", 0.4755, 0.6813, 0.1051], ["P", "2a", 0.2987, 0.39, 0.8767], ["O", "2a", 0.1836, 0.136, 0.8682], ["O", "2a", 0.2305, 0.6343, 0.7704], ["O", "2a", 0.3407, 0.5158, 0.0203], ["O", "2a", 0.4453, 0.2848, 0.8232], ["N", "2a", 0.0939, 0.9573, 0.128], ["N", "2a", 0.2785, 0.2711, 0.2468]], "relaxed_in": "r²SCAN+rVV10", "starting_structure": "a measured one from the Crystallography Open Database"}, "values": {"sites": {"C1": {"Vzz_1e21_V_per_m2": 1.91, "asymmetry": 0.67}, "C2": {"Vzz_1e21_V_per_m2": -2.65, "asymmetry": 0.87}, "C3": {"Vzz_1e21_V_per_m2": 4.08, "asymmetry": 0.05}, "C4": {"Vzz_1e21_V_per_m2": 2.21, "asymmetry": 0.2}, "C5": {"Vzz_1e21_V_per_m2": -3.43, "asymmetry": 0.64}, "H1": {"Vzz_1e21_V_per_m2": 3.02, "asymmetry": 0.19, "isotope": "2H", "quadrupole_coupling_size_MHz": 0.209, "highest_NQR_line_MHz": 0.167}, "H2": {"Vzz_1e21_V_per_m2": 2.91, "asymmetry": 0.09, "isotope": "2H", "quadrupole_coupling_size_MHz": 0.201, "highest_NQR_line_MHz": 0.155}, "H3": {"Vzz_1e21_V_per_m2": 3.11, "asymmetry": 0.2, "isotope": "2H", "quadrupole_coupling_size_MHz": 0.215, "highest_NQR_line_MHz": 0.172}, "H4": {"Vzz_1e21_V_per_m2": 2.81, "asymmetry": 0.04, "isotope": "2H", "quadrupole_coupling_size_MHz": 0.194, "highest_NQR_line_MHz": 0.148}, "H5": {"Vzz_1e21_V_per_m2": 2.13, "asymmetry": 0.13, "isotope": "2H", "quadrupole_coupling_size_MHz": 0.147, "highest_NQR_line_MHz": 0.115}, "H6": {"Vzz_1e21_V_per_m2": 2.07, "asymmetry": 0.27, "isotope": "2H", "quadrupole_coupling_size_MHz": 0.143, "highest_NQR_line_MHz": 0.117}, "H7": {"Vzz_1e21_V_per_m2": 2.87, "asymmetry": 0.07, "isotope": "2H", "quadrupole_coupling_size_MHz": 0.198, "highest_NQR_line_MHz": 0.152}, "H8": {"Vzz_1e21_V_per_m2": 2.75, "asymmetry": 0.08, "isotope": "2H", "quadrupole_coupling_size_MHz": 0.19, "highest_NQR_line_MHz": 0.146}, "H9": {"Vzz_1e21_V_per_m2": 2.31, "asymmetry": 0.16, "isotope": "2H", "quadrupole_coupling_size_MHz": 0.16, "highest_NQR_line_MHz": 0.126}, "P": {"Vzz_1e21_V_per_m2": -2.54, "asymmetry": 0.41}, "O1": {"Vzz_1e21_V_per_m2": 8.15, "asymmetry": 0.26, "isotope": "17O", "quadrupole_coupling_size_MHz": 5.04, "highest_NQR_line_MHz": 1.49}, "O2": {"Vzz_1e21_V_per_m2": 11.2, "asymmetry": 0.77, "isotope": "17O", "quadrupole_coupling_size_MHz": 6.96, "highest_NQR_line_MHz": 1.91}, "O3": {"Vzz_1e21_V_per_m2": 8.47, "asymmetry": 0.13, "isotope": "17O", "quadrupole_coupling_size_MHz": 5.24, "highest_NQR_line_MHz": 1.57}, "O4": {"Vzz_1e21_V_per_m2": 11.0, "asymmetry": 0.85, "isotope": "17O", "quadrupole_coupling_size_MHz": 6.82, "highest_NQR_line_MHz": 1.85}, "N1": {"Vzz_1e21_V_per_m2": -7.19, "asymmetry": 0.44, "Vzz_axis": "at 89° to the line to its nearest atom, an H", "isotope": "14N", "quadrupole_coupling_size_MHz": 3.55, "highest_NQR_line_MHz": 3.06}, "N2": {"Vzz_1e21_V_per_m2": 3.66, "asymmetry": 0.71, "Vzz_axis": "at 84° to the line to its nearest atom, an H", "isotope": "14N", "quadrupole_coupling_size_MHz": 1.81, "highest_NQR_line_MHz": 1.68}}}, "ground_state": {"method": "r²SCAN+rVV10", "program": "dft", "energy_above_hull_meV_per_atom": 138, "magnetic_order": "none"}, "notes_on_the_results": {"notes": ["By Löwdin's projections, N1's p orbital along the axis of Vzz holds 1.65 electrons, and the two across it 1.29 each on average; N2's p orbital along the axis of Vzz holds 1.18 electrons, and the two across it 1.40 each on average. These counts move charge from anions to cations, so they compare only between sites with like neighbours, and to about 0.03 electron. In our tests such counts followed large changes of a gradient, but not always those of about 10%.", "Where the asymmetry is near 1, Vzz's sign and axis say little."]}, "run_times": {"this_property": ["r²SCAN+rVV10 single point with electric field gradients (42 atoms, 100 k-points): 18 s on 16 vCPUs (AMD EPYC).", "r²SCAN+rVV10 single point (42 atoms, 100 k-points): 31 s on 16 vCPUs (AMD EPYC).", "Together these used 13 vCPU-minutes."]}}